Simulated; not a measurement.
{"formula": "La3AsS6", "space_group": "Cmc2_1", "property": "Pockels effect", "method": {"name": "r²SCAN perturbation theory for χ⁽²⁾, the Raman tensors and the Born charges, and r²SCAN+rVV10 finite displacements for the vibrations at Γ, in a clamped cell at 0 K and at low optical frequency", "program": "The DFT code, with our own scripts for combining those by Veithen, Gonze and Ghosez's formula", "known_error": "In our tests on ten bulk crystals with gaps over 1.5 eV in r²SCAN, a main entry was typically 16% from the measured one and 0.6 to 1.3 times it, but three or four times off against films of AlN and GaN, and other entries were rougher."}, "notes": ["r is in Voigt's notation, with x, y and z along a, b and c. Symmetry gives the entries that aren't listed, and all change sign in the inverted crystal.", "Each largest value is over all polarisations of the light and directions of the field. The field's sense, which isn't given, is the one that makes r positive, and its parts' signs follow that.", "A field E changes the refractive index n by −n³rE/2.", "The remaining notes are on the crystal's structure and ground state.", "The gap in r²SCAN+rVV10 is typically 20 to 30% too narrow, by our tests."], "structure": {"cell": {"a": 11.015, "b": 13.647, "c": 7.196}, "sites": [["La", "4a", 0, 0.103, 0], ["La", "8b", 0.1879, 0.3976, 0.0655], ["As", "4a", 0, 0.3217, 0.6349], ["S", "4a", 0, 0.2792, 0.2089], ["S", "4a", 0, 0.4722, 0.7977], ["S", "8b", 0.1586, 0.2445, 0.7728], ["S", "8b", 0.1621, 0.0202, 0.2825]], "relaxed_in": "r²SCAN+rVV10", "starting_structure": "a calculated one from the Alexandria database"}, "values": {"largest_r_pm_per_V": 14.3, "largest_n3r_pm_per_V": 223, "largest_n3r_over_the_permittivity_along_the_field_pm_per_V": 16.8, "of_the_largest_r": {"light_polarised": "along c", "field": "along c", "electrons_part_pm_per_V": 6.83, "ions_part_pm_per_V": 7.47, "clamped_permittivity_along_the_field": 13.3, "vibrations_that_give_most": [{"frequency_cm-1": 197, "part_pm_per_V": 3.59, "kinetic_energy": "68% on S and 30% on La"}, {"frequency_cm-1": 141, "part_pm_per_V": 1.32, "kinetic_energy": "60% on La and 36% on S"}, {"frequency_cm-1": 224, "part_pm_per_V": 0.93, "kinetic_energy": "88% on S and 11% on La"}]}, "r_pm_per_V": {"r33": 14.3, "r23": 1.09, "r51": -0.96, "r13": -0.59, "r42": 0.21}, "electrons_parts_pm_per_V": {"r33": 6.83, "r23": 0.54, "r51": -0.36, "r13": -0.37, "r42": 0.52}, "ions_parts_pm_per_V": {"r33": 7.47, "r23": 0.55, "r51": -0.6, "r13": -0.22, "r42": -0.32}, "refractive_indices_for_light_polarised": {"along a": 2.459, "along b": 2.468, "along c": 2.498}}, "ground_state": {"method": "r²SCAN+rVV10", "program": "dft", "energy_above_hull_meV_per_atom": 69, "magnetic_order": "none"}, "notes_on_the_results": {"notes": ["The electrons' response keeps r²SCAN's own gap, which is about 2.2 eV on its k-mesh, though a mesh can miss the band edges. The cell is clamped, as above its acoustic resonances, so the part that a piezoelectric strain adds is left out.", "The product n³r is largest for about the same light and field as r.", "The ratio of n³r to the clamped permittivity along the field is largest for about the same light and field as r."]}, "run_times": {"this_property": ["r²SCAN DFPT Raman tensors and χ⁽²⁾ with their ground state (20 atoms, 36 k-points, further k-points of its own for the field's response): 4.0 min on 16 vCPUs (Intel Xeon).", "r²SCAN+rVV10 finite-difference Γ-point phonons with their ground state (20 atoms, 36 k-points): 14 s on one H100 GPU.", "r²SCAN DFPT permittivity and Born charges with their ground state (20 atoms, 36 k-points, further k-points of its own for the field's response): 2.6 min on 4 vCPUs (Intel Xeon Platinum 8488C).", "Together these used 74 vCPU-minutes and 14 s of an H100."]}}